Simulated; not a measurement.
{"formula": "Sc6Pd5Sn", "space_group": "Cmmm", "property": "Mössbauer parameters", "of": {"nucleus": "119Sn"}, "method": {"name": "r²SCAN", "program": "dft", "known_error": "In our tests its isomer shifts missed 27 measured ones by 0.12 mm/s on average, and its splittings were typically a quarter off, and too large for tin(II)."}, "notes": ["The parameters are for atoms at rest. Velocities are for the γ ray of 23.87 keV. The splitting has the sign of eQVzz, for the excited level's tabulated quadrupole moment Q of −132 mb (Stone, IAEA, INDC(NDS)-0833, 2021).", "The isomer shift is against CaSnO₃ or SnO₂, from the density at the nucleus by a straight line that is fitted to the measured shifts of 27 sites. How well it ranks similar crystals hasn't been tested.", "Spin–orbit coupling is left out, which can move the gradients at and beside Sn. In our tests it moved some heavy elements' by next to nothing, and Bi's in Bi₂Se₃ by over half."], "structure": {"cell": {"a": 4.726, "b": 14.188, "c": 6.675}, "sites": [["Sc", "4k", 0, 0, 0.2347], ["Sc", "8n", 0, 0.3272, 0.2456], ["Pd", "2b", 0.5, 0, 0], ["Pd", "4i", 0, 0.166, 0], ["Pd", "4j", 0, 0.1577, 0.5], ["Sn", "2c", 0.5, 0, 0.5]], "relaxed_in": "r²SCAN", "starting_structure": "a calculated one from the Alexandria database"}, "values": {"sites": {"Sn": {"isomer_shift_mm_per_s": 1.85, "quadrupole_splitting_mm_per_s": -0.16, "Vzz_1e21_V_per_m2": 1.92, "asymmetry": 0.03, "Vzz_axis": "along a"}}}, "ground_state": {"method": "r²SCAN", "program": "dft", "energy_above_hull_meV_per_atom": 35, "magnetic_order": "none"}, "notes_on_the_results": {"notes": ["At Sn, a coarser mesh of k-points changes the quadrupole splitting by 0.03 mm/s.", "By Löwdin's projections, Sn's valence shell holds 1.43 s and 3.49 p electrons, of which the p orbital along the axis of Vzz holds 1.16 electrons, and the two across it 1.16 each on average. These counts move charge from anions to cations, so they compare only between sites with like neighbours, and to about 0.03 electron. In our tests an imbalance of under 0.2 electron followed the gradient poorly. In a few test crystals an s electron was worth about +3.6 mm/s of shift, and a p electron −0.4."]}, "run_times": {"this_property": ["r²SCAN single point with electric field gradients (12 atoms, 900 k-points): 25 s on 16 vCPUs (AMD EPYC).", "r²SCAN single point with electric field gradients (12 atoms, 384 k-points): 34 s on 4 vCPUs (AMD EPYC).", "r²SCAN single point (12 atoms, 384 k-points): 49 s on 4 vCPUs (AMD EPYC).", "Together these used 12 vCPU-minutes."]}}